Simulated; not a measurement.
{"formula": "BaSnS3", "space_group": "Pnma", "property": "electronic permittivity and Born charges", "method": {"name": "HSE06 perturbation theory, with the ions held, on the structure from r²SCAN+rVV10", "program": "dft", "known_error": "In our tests of HSE06 on 19 crystals without moments, the electronic permittivity was typically 2% from the measured one, and at worst 35% too low."}, "notes": ["Those differ slightly, which adds to the error of any difference between the runs, and can by itself fail a check.", "The indices and the reflectance, at normal incidence, hold well below the gap and above the vibrations, and the polarisability is by Clausius and Mossotti's relation. A single permittivity is a mean over directions, and the single index and the reflectance follow from the mean electronic permittivity. The principal indices are listed lowest first, and the birefringence is their spread.", "Tensors have x along a and y in the plane of a and b, and a Born tensor is that of the atom at its site's listed position, with a row for each direction of the field. An element's sites are numbered in the structure's order.", "The structure's stability wasn't tested in HSE06.", "The values leave out spin–orbit coupling.", "The remaining notes are on the crystal's structure and ground state.", "The gap in r²SCAN+rVV10 is typically 20 to 30% too narrow, by our tests."], "caution": "Some of these results are doubtful; see the notes after them.", "structure": {"cell": {"a": 8.533, "b": 3.933, "c": 14.56}, "sites": [["Ba", "4c", 0.0775, 0.25, 0.174], ["Sn", "4c", 0.3322, 0.25, 0.9427], ["S", "4c", 0.21, 0.25, 0.7903], ["S", "4c", 0.3387, 0.25, 0.5025], ["S", "4c", 0.4719, 0.25, 0.1011]], "relaxed_in": "r²SCAN+rVV10", "starting_structure": "a calculated one from the Materials Project"}, "values": {"electronic_permittivity": 6.48, "refractive_index": 2.54, "principal_refractive_indices": [2.439, 2.56, 2.631], "birefringence": 0.191, "reflectance_below_the_gap": 0.19, "electronic_polarisability_Å3_per_formula_unit": 18.8, "electronic_permittivity_tensor": [[6.56, 0, 0], [0, 6.92, 0], [0, 0, 5.95]], "born_charges_e": [{"site": "Ba", "mean": 2.82, "tensor": [[3.01, 0, -0.22], [0, 2.34, 0], [0.43, 0, 3.11]]}, {"site": "Sn", "mean": 4.28, "tensor": [[3.88, 0, 0.4], [0, 5.56, 0], [0.52, 0, 3.4]]}, {"site": "S1", "mean": -2.23, "tensor": [[-2.34, 0, 0.03], [0, -1.99, 0], [-0.05, 0, -2.35]]}, {"site": "S2", "mean": -2.45, "tensor": [[-2.09, 0, -0.52], [0, -3.21, 0], [-0.28, 0, -2.06]]}, {"site": "S3", "mean": -2.42, "tensor": [[-2.47, 0, -0.35], [0, -2.7, 0], [-0.28, 0, -2.1]]}]}, "ground_state": {"method": "r²SCAN+rVV10", "program": "dft", "energy_above_hull_meV_per_atom": 0, "magnetic_order": "none"}, "notes_on_the_results": {"notes": ["The field's k-mesh was a little too coarse. So HSE06's response is corrected by two thirds of the change that r²SCAN shows from that mesh to a converged one, since HSE06's electronic permittivity changed by about that share in our tests. Uncorrected, the mean electronic permittivity is 6.30.", "Where the gap without exact exchange is narrow or closed, as it is here, HSE06's electronic permittivity can be far off."]}, "run_times": {"this_property": ["HSE06 single point (20 atoms, 16 k-points): 30 s on 16 vCPUs (AMD EPYC).", "HSE06 DFPT permittivity and Born charges with their ground state (20 atoms, 16 k-points): 17 min on 32 vCPUs (AMD EPYC).", "r²SCAN DFPT permittivity and Born charges with their ground state (20 atoms, 16 k-points): 94 s on 16 vCPUs (AMD EPYC).", "r²SCAN DFPT permittivity and Born charges with their ground state (20 atoms, 48 k-points, further k-points of its own for the field's response): 30 s on 16 vCPUs (AMD EPYC).", "Together these used 9.8 vCPU-hours."]}}